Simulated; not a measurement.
{"formula": "Cs5P5Se12", "space_group": "P-4", "property": "band gap", "method": {"name": "HSE06, without phonons or spin–orbit coupling, but for the values that name the coupling", "program": "dft", "known_error": "In our tests on 150 semiconductors to which it gave 1 to 4 eV, HSE06 missed the measured gap by 0.3 eV on average, and was up to about 1 eV too narrow in ionic ones."}, "structure": {"cell": {"a": 13.877, "c": 7.524}, "sites": [["Cs", "2e", 0, 0, 0.2478], ["Cs", "4h", 0.0334, 0.3239, 0.2541], ["Cs", "4h", 0.3141, 0.3455, 0.7299], ["P", "2g", 0, 0.5, 0.7555], ["P", "4h", 0.1132, 0.7444, 0.7469], ["P", "4h", 0.2016, 0.6066, 0.7328], ["Se", "4h", 0.0352, 0.314, 0.7487], ["Se", "4h", 0.1301, 0.5209, 0.9577], ["Se", "4h", 0.1487, 0.8231, 0.5071], ["Se", "4h", 0.151, 0.816, 0.9925], ["Se", "4h", 0.1629, 0.5335, 0.4888], ["Se", "4h", 0.3508, 0.6292, 0.782]], "relaxed_in": "r²SCAN+rVV10", "starting_structure": "a measured one from the Crystallography Open Database"}, "values": {"band_gap_eV": 2.21, "gap_type": "indirect", "valence_top_at": "Γ", "conduction_bottom_at": "M", "least_direct_gap_eV": 2.4, "least_direct_gap_at": "Γ", "band_gap_with_spin_orbit_eV": 2.2}, "measured": ["Measured: optical gap 2.17 eV (approximate absorption edge).", "Measured: optical gap 2.17 eV (approximate, absorption edge)."], "ground_state": {"method": "r²SCAN+rVV10", "program": "dft", "energy_above_hull_meV_per_atom": 0, "band_gap_eV": 1.72, "magnetic_order": "none"}, "notes_on_the_results": {"notes": ["The gap with spin–orbit coupling is HSE06's, less the 0.01 eV that the coupling takes from the gap in r²SCAN on this structure."]}, "run_times": {"this_property": ["HSE06 single point with band energies (44 atoms, 4 k-points, bands at 4 k-points): 76 s on 32 vCPUs (AMD EPYC).", "r²SCAN single point (44 atoms, 8 k-points): 66 s on 4 vCPUs (Intel Xeon).", "r²SCAN single point (44 atoms, 45 k-points): 43 s on 16 vCPUs (AMD EPYC).", "r²SCAN single point with band energies, 2 runs (44 atoms, 8 k-points): 70 s (bands at 10 k-points) and 4.8 min (bands at 45 k-points) on 16 vCPUs (Intel Xeon).", "r²SCAN+SOC single point with band energies (44 atoms, 8 k-points, with a search for the band edges over many further k-points): 7.5 min on 16 vCPUs (AMD EPYC).", "Together these used 4.5 vCPU-hours.", "Of these, the runs added for a study of the band edges with spin–orbit coupling (methods run: r²SCAN, r²SCAN+SOC) used 3.8 vCPU-hours.", "A calculation may also rest on runs that weren't added for it."]}}